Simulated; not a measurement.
{"series": "Capture at the levels of W_Ga in β-Ga₂O₃", "what_changes": "the charge", "about": "These values are gathered from the members' own records, and the series may have further members that aren't given here. A pair of members is compared in the methods that have both. The methods disagree on it if two put it in opposite orders, each by more than any stated margin, and it's otherwise too close to tell if one is within that margin. Signs are counted likewise. A percentage is null where the mean size is within the margin. Agreement between methods doesn't show that they're right.", "quantities": [{"quantity": "the level above the valence band, in eV", "methods_and_checks": ["DFT, in supercells of 120 to 224 sites, with the screened hybrid HSE06, r²SCAN with 1/ε∞ of exact exchange (DD-r²SCAN), the middle-range hybrid HISS and plain r²SCAN. Each has its own band edges and its own curves, along the line between the two charges' minima. A small v is a vacancy. HSE06's levels passed their lab check, missing 55 measured ones, mostly in Si, Ge and GaN, by 0.13 eV on average (10% of the gap), while HISS's and r²SCAN's failed it. HSE06's differences within a host missed by 0.14 eV, nearly their own mean size, its only three in oxides were about 0.4 eV too shallow, and no gate oxide or silicon nitride was checked."], "members": [{"member": "(+3/+2)", "note": "It lies on site 2 of Ga's 2 kinds (6 O at a mean 2.00 Å in the crystal).", "HSE06": 1.96, "DD-r²SCAN": 2.48, "HISS": 2.38, "r²SCAN": 1.26}, {"member": "(+2/+1)", "note": "It lies on site 2 of Ga's 2 kinds (6 O at a mean 2.00 Å in the crystal). Its own record has further notes.", "HSE06": 2.99, "DD-r²SCAN": 3.51, "HISS": 3.44, "r²SCAN": 2.27}, {"member": "(+1/0)", "note": "It lies on site 2 of Ga's 2 kinds (6 O at a mean 2.00 Å in the crystal). Its own record has further notes. It's outside the gap in r²SCAN.", "HSE06": 4.03, "DD-r²SCAN": 4.6, "HISS": 4.6, "r²SCAN": 3.22}], "agreement": {"margin": 0.03, "all methods": {"on_each_member's_sign": {"disagree": 0}, "on_each_pair's_order": {"disagree": 0}}, "DD-r²SCAN against HSE06": {"on_each_member's_sign": {"disagree": 0}, "on_each_pair's_order": {"disagree": 0}, "mean_difference": 0.537, "mean_absolute_difference_as_percent_of_the_mean_size": 17.9, "mean_absolute_difference_in_changes_between_members_as_percent_of_their_mean_size": 2.4}, "HISS against HSE06": {"on_each_member's_sign": {"disagree": 0}, "on_each_pair's_order": {"disagree": 0}, "mean_difference": 0.48, "mean_absolute_difference_as_percent_of_the_mean_size": 16.0, "mean_absolute_difference_in_changes_between_members_as_percent_of_their_mean_size": 7.2}, "r²SCAN against HSE06": {"on_each_member's_sign": {"disagree": 0}, "on_each_pair's_order": {"disagree": 0}, "mean_difference": -0.743, "mean_absolute_difference_as_percent_of_the_mean_size": 24.8, "mean_absolute_difference_in_changes_between_members_as_percent_of_their_mean_size": 5.3}}}, {"quantity": "the mean of the two charges' relaxation energies, in eV", "methods_and_checks": ["DFT, in supercells of 120 to 224 sites, with the screened hybrid HSE06, r²SCAN with 1/ε∞ of exact exchange (DD-r²SCAN), the middle-range hybrid HISS and plain r²SCAN. Each has its own band edges and its own curves, along the line between the two charges' minima. A small v is a vacancy. These missed their lab check: 20 in HSE06, mostly in GaN, were too large by 0.17 eV on average (53% of their mean), as an offset and not a factor, though changes within a host were good to 28%."], "members": [{"member": "(+3/+2)", "note": "It lies on site 2 of Ga's 2 kinds (6 O at a mean 2.00 Å in the crystal).", "HSE06": 1.12, "DD-r²SCAN": 1.2, "HISS": 1.24, "r²SCAN": 1.02}, {"member": "(+2/+1)", "note": "It lies on site 2 of Ga's 2 kinds (6 O at a mean 2.00 Å in the crystal). Its own record has further notes. r²SCAN's rests on an extended curve.", "HSE06": 1.01, "DD-r²SCAN": 1.08, "HISS": 1.11, "r²SCAN": 0.93}, {"member": "(+1/0)", "note": "It lies on site 2 of Ga's 2 kinds (6 O at a mean 2.00 Å in the crystal). Its own record has further notes. HSE06's and r²SCAN's rest on an extended curve.", "HSE06": 0.95, "DD-r²SCAN": 1.04, "HISS": 1.06, "r²SCAN": 0.8}], "agreement": {"margin": 0.03, "all methods": {"on_each_member's_sign": {"disagree": 0}, "on_each_pair's_order": {"disagree": 0}}, "DD-r²SCAN against HSE06": {"on_each_member's_sign": {"disagree": 0}, "on_each_pair's_order": {"disagree": 0}, "mean_difference": 0.08, "mean_absolute_difference_as_percent_of_the_mean_size": 7.8, "mean_absolute_difference_in_changes_between_members_as_percent_of_their_mean_size": 11.8}, "HISS against HSE06": {"on_each_member's_sign": {"disagree": 0}, "on_each_pair's_order": {"disagree": 0}, "mean_difference": 0.11, "mean_absolute_difference_as_percent_of_the_mean_size": 10.7, "mean_absolute_difference_in_changes_between_members_as_percent_of_their_mean_size": 11.8}, "r²SCAN against HSE06": {"on_each_member's_sign": {"disagree": 0}, "on_each_pair's_order": {"disagree": 0}, "mean_difference": -0.11, "mean_absolute_difference_as_percent_of_the_mean_size": 10.7, "mean_absolute_difference_in_changes_between_members_as_percent_of_their_mean_size": 41.2}}}, {"quantity": "the classical barrier to capturing an electron, in eV, where the level is in the gap and the curves give one under 2.5", "methods_and_checks": ["DFT, in supercells of 120 to 224 sites, with the screened hybrid HSE06, r²SCAN with 1/ε∞ of exact exchange (DD-r²SCAN), the middle-range hybrid HISS and plain r²SCAN. Each has its own band edges and its own curves, along the line between the two charges' minima. A small v is a vacancy. These missed their lab check: half of 16 in HSE06 were 0.12 to 2.3 eV where the measured activation energy is under 0.09, so a high one doesn't show that the real capture is slow."], "members": [{"member": "(+3/+2)", "note": "It lies on site 2 of Ga's 2 kinds (6 O at a mean 2.00 Å in the crystal). HSE06's, DD-r²SCAN's, HISS's and r²SCAN's rest on an extended curve."}, {"member": "(+2/+1)", "note": "It lies on site 2 of Ga's 2 kinds (6 O at a mean 2.00 Å in the crystal). Its own record has further notes. HSE06's, DD-r²SCAN's, HISS's and r²SCAN's rest on an extended curve.", "HSE06": 0.01, "r²SCAN": 0.01}, {"member": "(+1/0)", "note": "It lies on site 2 of Ga's 2 kinds (6 O at a mean 2.00 Å in the crystal). Its own record has further notes.", "DD-r²SCAN": 0.0, "HISS": 0.02}]}, {"quantity": "the classical barrier to capturing a hole, in eV, where the level is in the gap and the curves give one under 2.5", "methods_and_checks": ["DFT, in supercells of 120 to 224 sites, with the screened hybrid HSE06, r²SCAN with 1/ε∞ of exact exchange (DD-r²SCAN), the middle-range hybrid HISS and plain r²SCAN. Each has its own band edges and its own curves, along the line between the two charges' minima. A small v is a vacancy. These missed their lab check: half of 16 in HSE06 were 0.12 to 2.3 eV where the measured activation energy is under 0.09, so a high one doesn't show that the real capture is slow."], "members": [{"member": "(+3/+2)", "note": "It lies on site 2 of Ga's 2 kinds (6 O at a mean 2.00 Å in the crystal).", "r²SCAN": 0.02}, {"member": "(+2/+1)", "note": "It lies on site 2 of Ga's 2 kinds (6 O at a mean 2.00 Å in the crystal). Its own record has further notes. HSE06's, DD-r²SCAN's and HISS's rest on an extended curve."}, {"member": "(+1/0)", "note": "It lies on site 2 of Ga's 2 kinds (6 O at a mean 2.00 Å in the crystal). Its own record has further notes. HSE06's rests on an extended curve."}]}]}